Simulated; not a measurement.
{"film": "Ru", "face": "Ru(0001)", "precursor": "RuCl4", "co_reactants": ["Si2H6"], "about": "A calculated cycle of thermal atomic layer deposition (ALD), in growth on one face of the film itself, so it says nothing of nucleation on another material. Its values are calculated, and use a measurement only where they say so. The precursor and the process may never have been tried, and volatility wasn't calculated. * marks an adsorbed species, (g) a gas and (s) a solid. Formulas show which atoms are joined, and no multiple bonds.", "caveat": "In rev-vdW-DF2's tests of this slab with Cl, CO and an adatom, a finer k-mesh than the energies' moved an energy of adsorption by up to 0.01 eV (0.5%), a wider cell (where the site was the same) by 0.01 eV (0.6%), and more held layers by 0.07 eV (3.3%), where the percentages are of those energies' mean size.", "series": ["Thermal ALD on Ru(0001) with Si2H6, in which the metal's precursor changes", "Thermal ALD on Ru(0001) from RuCl4, in which the co-reactant changes", "Thermal ALD from RuCl4 and Si2H6, in which the film or its face changes"], "conditions": "RuCl4 at 10 Pa for 2 s, then Si2H6 at 100 Pa for 10 s, each followed by 5 s in vacuum. Single RuCl4 units are in equilibrium with larger molecules, which are taken to land as such units with no barrier.", "method": {"slab": "The slab was cut from the crystal at rev-vdW-DF2's lattice (a = 2.711, c = 4.276 Å), and is 6.4 Å thick, with its lowest 50% of atoms held.", "dft": "Plane-wave PAW DFT in our DFT code. Each adsorbed fragment and each step was calculated alone on a slab about 11 to 14 Å wide. Learned potentials proposed poses and paths, and rev-vdW-DF2 gave the structures and the adsorbates' harmonic vibrations. r²SCAN+rVV10, optB88-vdW and RPBE are single points on those. optB88-vdW is close kin to rev-vdW-DF2, so their agreement shows little. RPBE has no dispersion, and can leave a molecule unbound on those structures, which acts as a false barrier to its landing, so its kinetics means little for bulky precursors.", "network": "The steps were listed by rule: the loss of each ligand, the scissions of small fragments, chosen transfers of H and of ligands, and the ways to volatile products. A step outside that list may be faster. A metal complex or silane that any of our cycles doses is taken only in the pose in which it lands, even where a step makes it on the face. Some have a form that is lower by 0.2 to about 2 eV, so such a step can be far too slow.", "rates": "Harmonic transition-state theory, on the adsorbates' own modes less a saddle's lowest, with those under 50 cm⁻¹ raised to that, and ideal gases with their full entropy. There's no tunnelling, and equivalent paths count once. Diffusion and a molecule's landing in its adsorbed state are assumed to have no barrier. An atom joins or leaves a solid, with no barrier, as a bare adatom. On a flat face a lone one usually lies well above the solid, so the last ligand may leave more easily at a real step or island. A metal atom can also do so with one of the face's O, as at a kink, and in a further run with one halogen. Either can give etching, which may or may not be real. Where DFT's layers of a compound film's own elements, or of Al or Zn, gather into islands, atoms also pass straight between those and the solids, which can speed etching as well as growth, though a step's values are a lone adatom's. Other atoms first have to leave theirs.", "simulation": "Our own mean-field rate equations, with 15 sites a nm² and nothing fitted to measurements, ran from the clean face for up to 100 cycles. Residues can go on building up for thousands, so even a growth that isn't marked as still changing may later fall, or stop. By-products never return, one with a metal, Si or B but no C or H leaves no faster than its vapour pressure in that functional allows (where it isn't also a reactant, and the calculated solids and 100 Pa of O2 can make it up; RPBE's is often many powers of ten above the others', and can give false etching), and the face keeps its structure. In a cycle, residues stay on top and block the face, and a solid that their chemical potentials favour is only noted. The precursor was also run by itself, on the steps that all its cycles on this face share, and once more with its metal's carbides, nitrides, oxides and phosphides free to grow and one atomic layer of the film within reach. Any carbon of its own can also become graphite, with no barrier, in a third such run, and in no other. In those three its own O, and its N except on a nitride, are crowded as its other fragments are. No other solid has a surface of its own, so the model can miss the growth of an oxide that ends a real window. The cycles ended sooner only where they repeated exactly, or were very slow to integrate. Any others are marked as still changing if their deposit varied by over 5% plus 0.005 atoms a nm² in the last 30, unless they swing. A swing's mean can depend on the time steps. Si or B that nothing takes up stays adsorbed, so its dose limits itself by assumption. Bare foreign adatoms that are under 1e-20 a site name no solid, unless the face also holds islands of them, or bare carbon chains. A gas whose solids weren't calculated is assumed to have another halide's vapour pressure: RuCl3 takes RuI3's. In rev-vdW-DF2 at 300 °C, 37 pairs of one metal's like chlorides, bromides and iodides, of which at least one was under 100 Pa, differed by a mean 0.8 powers of ten (6% of the free energy of vaporisation), and Mo's and Rh's fluorides by up to 4.", "crowding": "A fragment's binding weakens as in DFT's layers of it, or of one with the same two or more atoms other than H, and steeply beyond the densest, which a small cell can make too sharp for a large ligand. Any other, and NH3, is raised by the layer's spreading pressure times its van der Waals footprint, and if it's volatile by at most its binding. Any attraction in DFT's layers is left out, unless single atoms gather into islands. A gas with a calculated vapour pressure counts as volatile above 1e-4 Pa, a sharp switch that can itself start or stop the growth. Only this cycle's own layers lend their curves, so another cycle on this face may crowd the same fragment differently. A molecule that may lie on top of the layer takes almost no room, so one that evaporates slowly can pile up past a layer. A metal complex's saddle is raised as its reactants are, and any other by the mean of its two sides. There are no hydrogen bonds between unlike species, so NH3 and H2O are hindered too much. In 5678 of our rev-vdW-DF2 calculations of a fragment or a saddle in a layer of another, made after this rule was chosen, the mean rise was 0.52 eV, and 0.80 eV by this rule, whose mean error was 0.50 eV (77% of the rises' mean size). 40% of those layers were of O, CO, Cl or F, and 75% on pure metals. A full layer can jam, since a step's products need their whole size in it, which can give a false lack of growth. Growth can be very sensitive to those sizes: making one residue 7% smaller cut one cycle's a hundredfold, and giving fragments that differ only in H their own sizes, in place of one, moved some onsets by over 200 K, in several functionals alike. The model also assumes that H crowds only H, that bare metal atoms crowd only each other, that a co-reactant's own O, N, halogen, Si, B, Al or Zn species crowd only each other (but for O beside a halide or oxide precursor), and that all the rest crowd each other. In DFT's layers those groups do crowd each other. The assumption stands in for a real layer's defects and for reactions on top of it, so the groups' amounts can add up to more than a real face holds. One further run has a single group."}, "checks_against_measurements": ["This model missed our pass mark against published processes (70% of each outcome right, and temperatures within 50 K, better than guessing their median and 75% in order). So did an earlier version, whose cases guided its changes. It ran at its own doses, on flat faces, and is fitted to no case, but wasn't built blind to any. Growth counted, self-limited or not, at any temperature that the paper tried, unless one foreign solid stayed favoured. The figures are rev-vdW-DF2's. Its new cases are too few for a pass. Of 6 processes that grew the metal, it grew it in 3, but all of those are just old cases with one more dose. In 6 that grew an oxide or a nitride, it grew no metal, but nothing else either. For 7 precursors, its temperatures of decomposition were a mean 219 K from the published ones (42% of the absolute temperature; +162 K with its sign), or 120 K (23%; +40 K) if their carbon can become graphite, against 85 K for guessing their median. Many of the published ones are only upper bounds, and one is disputed. On the old cases, which are no test of the changes, it grew the metal in 19 of the 24 that did (RPBE in 4, and rev-vdW-DF2 in 2 if every adsorbate crowds every other), and wrongly in 3 of the 11 that didn't. It was off by 78 K (16%; +58 K) in 18 lowest reported temperatures of growth, against 47 K for guessing, and by 267 K (50%; +255 K) in 8 of decomposition, or 126 K (24%; +37 K) with graphite, against 86 K. Temperatures outside 50 to 650 °C count as those ends, and without graphite 9 of the 15 precursors didn't decompose below 650 °C. Most of the processes that grew the metal burn the ligands of Ru, Rh or Ir, and none confirms the model's growth from a chloride, or of a silicide or an aluminide.", "Against the tabulated enthalpies of 26 whole reactions of 12 precursors (halides, carbonyls and RuO₄), for each molecule of precursor, the mean absolute error was 1.57 eV (47% of the mean size) in rev-vdW-DF2, 1.59 (47%) in r²SCAN+rVV10, 1.94 (57%) in optB88-vdW and 1.76 (52%) in RPBE. Every one was too far uphill in every method, so the methods' spread doesn't show this error. VASP repeated three of them in all but RPBE, and was a further 0.05 to 0.36 eV uphill (2% to 13% of the error). In rev-vdW-DF2, 93 differences between them of over 0.3 eV (5.1 on average) were 15% off, and 95% had the right sign. So rev-vdW-DF2 missed our pass mark (0.5 eV and 15%). For 3 that burn two precursors' ligands, the mean absolute error was 5.53 eV (8.9% of the mean size) in rev-vdW-DF2, 4.46 (7.1%) in r²SCAN+rVV10, 5.67 (9.1%) in optB88-vdW and 4.88 (7.8%) in RPBE. So rev-vdW-DF2 missed our pass mark (the same).", "Against 15 barriers of small molecules on Ru, Rh, Ir and NiAl, derived from measurements (three are those of functionals that match molecular beams, one of them RPBE), the mean absolute error was 0.41 eV (46% of the mean size) in rev-vdW-DF2, 0.50 (55%) in r²SCAN+rVV10, 0.35 (39%) in optB88-vdW and 0.16 (18%) in RPBE. On average rev-vdW-DF2 put the 7 from the gas 0.56 eV (77%) too low, the 5 splittings on the surface 0.29 eV (31%) too low and the 3 recombinations 0.28 eV (22%) too high. In rev-vdW-DF2, 29 differences between them of over 0.2 eV (0.87 on average) were 58% off, and 86% had the right sign. So rev-vdW-DF2 missed our pass mark (0.2 eV and 25%, with differences under 50% off and 85% right in sign). RPBE met it. Trends between faces are barely tested. No measured case had a halogen, a precursor or a large ligand, or was on Mo or a silicide.", "Against 9 binding energies of H, O and small molecules on Ru, Rh and Ir, derived from measurements, the mean absolute error was 0.33 eV (29% of the mean size) in rev-vdW-DF2, 0.49 (43%) in r²SCAN+rVV10, 0.33 (29%) in optB88-vdW and 0.29 (25%) in RPBE. In rev-vdW-DF2, all of them were too strong. RPBE's error is mostly that of NH₃ and two alkanes, which it binds too weakly or not at all. In rev-vdW-DF2, 7 differences between them of over 0.2 eV (0.61 on average) were 25% off, and 100% had the right sign. So rev-vdW-DF2 missed our pass mark (0.2 eV and 25%, with differences under 50% off and 85% right in sign). Trends between faces are barely tested. No measured case had a halogen, a precursor or a large ligand, or was on Mo or a compound."], "this_network": {"fragments": 27, "steps": {"with a saddle": 21, "with no saddle on their lowest proposed path": 4, "with an estimated top": 5, "dropped, since a fragment of theirs falls apart by itself": 7}, "layers": 6}, "how_steps_are_given": "Each functional's list is the reaction energy and the barrier (electronic, in eV), and log10 of the rate constant per second at 200, 300 and 400 °C. All are for the bare face, and count from reactants that lie apart, so crowding changes them. A rate is the constant times each reactant's coverage, and a landing's is for one site at its dose's pressure. The bonds and the prefactor are rev-vdW-DF2's, and the prefactor goes with the electronic barrier at 300 °C. The lists of fastest steps rank only scissions, chosen transfers and desorption, and not additions or most other reverse steps, which may be faster.", "cycle": {"simulation": "rev-vdW-DF2's at 275 °C", "outcome": "self-limited growth", "its last cycle's balance for each Ru atom, to two figures, without traces but with side reactions, which an endless supply of gas can make huge": "RuCl4(g) + 0.95 Si2H6(g) → Ru(s) + 0.17 SiCl4(g) + 0.099 SiHCl3(g) + 0.097 SiH2Cl2(g) + 1.4 SiCl2(g) + 0.062 SiH3Cl(g) + 2.4 H2(g) + 0.098 SiH4(g)", "doubt": "For its gases to leave at 275 °C, the model's crowding has to weaken their binding: SiCl2's by at least 1.3 eV. On a real face they may stay, or react in another way.", "route": "One closed route along that cycle's net flows, for one unit of Ru. Others run beside it, so its net reaction needn't be the balance.", "net": {"reaction": "RuCl4(g) + Si2H6(g) → Ru(s) + 2 SiCl2(g) + 3 H2(g)", "electronic energy, and free energy at 200, 300 and 400 °C with each gas at 1 bar, in eV": {"rev-vdW-DF2": [-2.43, -4.35, -4.71, -5.07], "r²SCAN+rVV10": [-1.81, -3.74, -4.1, -4.46], "optB88-vdW": [-2.27, -4.19, -4.55, -4.91], "RPBE": [-2.01, -3.94, -4.3, -4.66]}, "agreement": "The functionals agree on the sign at 300 °C, where they differ by up to 0.61 eV, or 14% of its mean size.", "by_other_methods": {"about": "Enthalpy at 298 K, partly from measurement. The gases and the solid's free atoms are in each method, in Gaussians, with rev-vdW-DF2's vibrations. The atoms condense by their elements' measured enthalpies of sublimation (CRC Handbook, 2000), and a compound forms from its elements in rev-vdW-DF2. It has no spin–orbit coupling, whose lowering of a heavy atom would put deposition further downhill. No rate or simulation uses it. Against the tabulated enthalpies of 12 reductions of gaseous halides and oxides by H₂, the mean absolute error was 0.46 eV (20% of the mean size) in ωB97M-V, 0.55 (23%) in ωB97M(2) and 0.35 (15%) in CCSD(T). So ωB97M-V missed our pass mark (0.5 eV and 15%). On the 26 reactions by which the slabs' methods were checked, the mean absolute error was 0.72 eV (21% of the mean size) in ωB97M-V, 0.85 (25%) in ωB97M(2) and 0.32 (9.4%) in CCSD(T). On the 3 that burn ligands, the mean absolute error was 1.68 eV (2.7% of the mean size) in ωB97M-V, 1.68 (2.7%) in ωB97M(2) and 0.32 (2.1%) in CCSD(T) (on the 1 that gave a value). No scored case had Rh or Ir.", "enthalpy_at_25_°C_eV": {"CCSD(T)": -3.15, "ωB97M-V": -3.48, "ωB97M(2)": -2.89}}}, "doses": [{"dose": "RuCl4", "sum": "RuCl4(g) + 2 Si* → Ru(s) + 2 SiCl2(g)", "steps": [{"step": "RuCl4(g) → RuCl4*", "rev-vdW-DF2": [-6.16, 0.0, 3.7, 3.7, 3.6], "r²SCAN+rVV10": [-6.74, 0.0, 3.3, 3.7, 3.6], "optB88-vdW": [-6.04, 0.0, 3.7, 3.7, 3.6], "RPBE": [-3.91, 0.0, 3.7, 3.7, 3.6]}, {"step": "RuCl4* → RuCl3* + Cl*, with no saddle by assumption", "note": "Many starts of RuCl4* fell apart as they relaxed on the learned potential PET-MAD, so the simulation lets it split and rejoin with no saddle, beside any path that has one. DFT didn't test that.", "reaction_energy_eV": {"rev-vdW-DF2": -0.07, "r²SCAN+rVV10": 0.03, "optB88-vdW": -0.04, "RPBE": -0.12}}, {"step": "RuCl3* → RuCl2* + Cl*", "note": "Its lowest proposed path had no saddle. Any further barrier is the height of a pose on that path over the lowest one.", "rev-vdW-DF2": [-0.9, 0.0, 13.0, 13.0, 12.9], "r²SCAN+rVV10": [-1.03, 0.0, 13.0, 13.1, 13.1], "optB88-vdW": [-0.86, 0.0, 13.0, 12.9, 12.8], "RPBE": [-0.96, 0.0, 12.9, 12.8, 12.7], "log10_prefactor": 13.0}, {"step": "RuCl2* → RuCl* + Cl*", "rev-vdW-DF2": [-0.32, 0.3, 9.5, 10.0, 10.4], "r²SCAN+rVV10": [-0.29, 0.32, 9.3, 9.9, 10.3], "optB88-vdW": [-0.29, 0.33, 9.2, 9.8, 10.2], "RPBE": [-0.48, 0.38, 8.6, 9.3, 9.8], "bonds_at_the_saddle": "Ru–Cl 3.02 Å", "log10_prefactor": 12.7}, {"step": "RuCl* → Ru* + Cl*", "rev-vdW-DF2": [-0.14, 0.43, 7.8, 8.6, 9.1], "r²SCAN+rVV10": [-0.18, 0.39, 8.2, 8.9, 9.4], "optB88-vdW": [-0.07, 0.47, 7.3, 8.2, 8.8], "RPBE": [0.21, 0.77, 4.1, 5.5, 6.5], "bonds_at_the_saddle": "Ru–Cl 2.69 Å", "log10_prefactor": 12.3}, {"step": "Cl* + Si* → SiCl*", "times": "2", "rev-vdW-DF2": [0.36, 0.82, 4.5, 6.0, 7.1], "r²SCAN+rVV10": [0.42, 3.4, 5.1, 6.3], "optB88-vdW": [0.31, 0.78, 4.9, 6.3, 7.3], "RPBE": [-0.06, 0.7, 5.8, 7.0, 8.0], "bonds_at_the_saddle": "Si–Cl 2.53 Å", "log10_prefactor": 13.2}, {"step": "SiCl* + Cl* → SiCl2*", "times": "2", "rev-vdW-DF2": [0.84, 3.1, 4.8, 6.1], "r²SCAN+rVV10": [1.0, 2.3, 4.2, 5.5], "optB88-vdW": [0.77, 0.87, 3.7, 5.3, 6.4], "RPBE": [0.71, 0.83, 4.1, 5.6, 6.7], "bonds_at_the_saddle": "Cl–Si 2.55 Å", "log10_prefactor": 13.0}, {"step": "SiCl2* → SiCl2(g)", "times": "2", "rev-vdW-DF2": [3.36, 3.36, -17.9, -11.9, -7.7], "r²SCAN+rVV10": [3.9, 3.9, -23.8, -16.7, -11.8], "optB88-vdW": [3.27, 3.27, -17.0, -11.1, -7.0], "RPBE": [2.49, 2.49, -8.7, -4.3, -1.3], "log10_prefactor": 17.6}, {"step": "Ru* → Ru(s)", "reaction_energy_eV": {"rev-vdW-DF2": -1.34, "r²SCAN+rVV10": -1.37, "optB88-vdW": -1.26, "RPBE": -1.24}}]}, {"dose": "Si2H6", "sum": "Si2H6(g) → 3 H2(g) + 2 Si*", "steps": [{"step": "Si2H6(g) → SiH2* + SiH* + 3 H*", "note": "No minimum was found for Si2H6*, whose pieces stand for it.", "rev-vdW-DF2": [-5.73, 0.0, 5.0, 5.0, 4.9], "r²SCAN+rVV10": [-6.46, 0.0, 5.0, 5.0, 4.9], "optB88-vdW": [-5.25, 0.0, 5.0, 5.0, 4.9], "RPBE": [-4.35, 0.0, 5.0, 5.0, 4.9]}, {"step": "SiH2* → SiH* + H*", "rev-vdW-DF2": [-0.13, 0.01, 13.0, 13.1, 13.1], "r²SCAN+rVV10": [-0.11, 0.02, 13.0, 13.1, 13.1], "optB88-vdW": [-0.11, 0.02, 13.0, 13.1, 13.1], "RPBE": [-0.09, 0.03, 13.0, 13.1, 13.1], "bonds_at_the_saddle": "Si–H 2.31 Å", "log10_prefactor": 13.2}, {"step": "SiH* → Si* + H*", "times": "2", "rev-vdW-DF2": [-0.24, 0.1, 12.5, 12.6, 12.7], "r²SCAN+rVV10": [-0.25, 0.11, 12.4, 12.5, 12.6], "optB88-vdW": [-0.18, 0.14, 12.0, 12.2, 12.4], "RPBE": [-0.11, 0.19, 11.5, 11.8, 12.0], "bonds_at_the_saddle": "Si–H 2.09 Å", "log10_prefactor": 13.5}, {"step": "2 H* → H2*, with no saddle by assumption", "times": "3", "note": "Many starts of H2* fell apart as they relaxed on the learned potential PET-MAD, so the simulation lets it split and rejoin with no saddle, beside any path that has one. DFT didn't test that.", "reaction_energy_eV": {"rev-vdW-DF2": 0.71, "r²SCAN+rVV10": 0.77, "optB88-vdW": 0.67, "RPBE": 0.66}}, {"step": "H2* → H2(g)", "times": "3", "rev-vdW-DF2": [0.52, 0.52, 9.1, 9.9, 10.5], "r²SCAN+rVV10": [0.69, 0.69, 7.3, 8.5, 9.3], "optB88-vdW": [0.44, 0.44, 9.9, 10.6, 11.1], "RPBE": [0.28, 0.28, 11.6, 12.0, 12.3], "log10_prefactor": 14.5}]}]}, "competing_reactions": {"fastest_steps_of_each_reactant_and_ligand": {"RuCl4*": [{"step": "RuCl4* → RuCl3* + Cl*, with no saddle by assumption", "values": "as above"}, {"step": "RuCl4* → RuCl3* + Cl*", "note": "In DFT further bonds parted beyond its top.", "rev-vdW-DF2": [-0.07, 0.25, 10.5, 11.0, 11.3], "r²SCAN+rVV10": [0.03, 0.3, 10.0, 10.5, 10.9], "optB88-vdW": [-0.04, 0.27, 10.3, 10.8, 11.1], "RPBE": [-0.12, 0.28, 10.2, 10.7, 11.1], "bonds_at_the_saddle": "Ru–Cl 3.30 Å", "log10_prefactor": 13.2}, {"step": "RuCl4* + Si* → RuCl3* + SiCl*", "rev-vdW-DF2": [0.29, 4.0, 5.7, 6.9], "r²SCAN+rVV10": [0.46, 1.11, 1.9, 4.0, 5.4], "optB88-vdW": [0.27, 3.9, 5.6, 6.8], "RPBE": [-0.18, 0.94, 3.7, 5.5, 6.7], "bonds_at_the_saddle": "Ru–Cl 3.01 Å, Cl–Si 2.56 Å", "log10_prefactor": 13.7}, {"step": "RuCl4* → RuCl4(g)", "rev-vdW-DF2": [6.16, 6.16, -46.6, -35.3, -27.4], "r²SCAN+rVV10": [6.74, 6.74, -52.7, -40.4, -31.8], "optB88-vdW": [6.04, 6.04, -45.3, -34.3, -26.5], "RPBE": [3.91, 3.91, -22.6, -15.5, -10.6], "log10_prefactor": 18.9}]}, "the_precursor_alone": {"about": "One dose and purge of the precursor on the clean face at 400 °C, in rev-vdW-DF2's simulation.", "gases_given_off_less_taken_up_per_nm2": {"Cl2(g)": 74, "RuCl4(g)": -39, "RuCl3(g)": 0.03, "Cl(g)": 0.0052}, "left_on_each_nm2": {"Cl*": 7.8}, "doubt": "For its gases to leave at 400 °C, the model's crowding has to weaken their binding: Cl2's by at least 2.9 eV. On a real face they may stay, or react in another way.", "one_of_its_routes": "RuCl4(g) → Ru(s) + 2 Cl2(g)", "steps": [{"step": "RuCl4(g) → RuCl4*", "values": "as above"}, {"step": "RuCl4* → RuCl3* + Cl*, with no saddle by assumption", "values": "as above"}, {"step": "RuCl3* → RuCl2* + Cl*", "values": "as above"}, {"step": "RuCl2* → RuCl* + Cl*", "values": "as above"}, {"step": "RuCl* → Ru* + Cl*", "values": "as above"}, {"step": "2 Cl* → Cl2(g)", "times": "2", "note": "No minimum was found for Cl2*, whose pieces stand for it.", "rev-vdW-DF2": [5.22, 5.22, -38.9, -29.4, -22.7], "r²SCAN+rVV10": [5.78, 5.78, -44.9, -34.3, -26.9], "optB88-vdW": [5.14, 5.14, -38.1, -28.7, -22.1], "RPBE": [4.19, 4.19, -28.0, -20.4, -15.0], "log10_prefactor": 16.5}, {"step": "Ru* → Ru(s)", "values": "as above"}]}, "by_thermodynamics": {"about": "Each reactant's most favourable overall reaction by itself or with the film, whatever its rate, among the calculated solids and this network's gases, by rev-vdW-DF2's free energy at 300 °C.", "RuCl4": {"reaction": "RuCl4(g) → 1/2 [RuCl4]2(g)", "electronic energy, and free energy at 200, 300 and 400 °C with each gas at 1 bar, in eV": {"rev-vdW-DF2": [-0.55, -0.12, -0.04, 0.04], "r²SCAN+rVV10": [-0.65, -0.22, -0.14, -0.06], "optB88-vdW": [-0.56, -0.13, -0.04, 0.04], "RPBE": [-0.13, 0.3, 0.38, 0.46]}, "agreement": "The functionals disagree on the sign at 300 °C, where they differ by up to 0.52 eV, or 347% of its mean size."}, "Si2H6": {"reaction": "2 Ru(s) + Si2H6(g) → 2 RuSi(s) + 3 H2(g)", "electronic energy, and free energy at 200, 300 and 400 °C with each gas at 1 bar, in eV": {"rev-vdW-DF2": [-2.89, -3.89, -4.07, -4.26], "r²SCAN+rVV10": [-3.13, -4.13, -4.31, -4.5], "optB88-vdW": [-2.43, -3.43, -3.61, -3.8], "RPBE": [-2.54, -3.54, -3.72, -3.91]}, "agreement": "The functionals agree on the sign at 300 °C, where they differ by up to 0.70 eV, or 18% of its mean size."}}, "decomposition_in_the_gas": {"method": "Single points in Gaussian bases in our DFT code, on PBE0-D3(BJ) structures, for the single steps that a search with the learned potential OrbMol-v2 found likeliest. Saddles have transition-state theory's rates, and bonds that break without one a ceiling, from rejoining at every collision. The rates are for 10 Pa of the vapour in 100 Pa of N2, and are forward ones alone, so less is lost where the products rejoin. Surfaces, chains and routes of several steps aren't counted, and can be far faster. Against 5 measured rates of silanes' and aluminium alkyls' eliminations at high pressure, the rates were off by a mean factor of 18.1 in ωB97M-V, 19.8 in PBE0-D3(BJ) and 86.0 in r²SCAN-D4. As free-energy barriers, in ωB97M-V, 8 differences between them of over 0.2 eV (0.68 on average) were 29% off, and 100% had the right sign. So ωB97M-V missed our pass mark (tenfold, with differences under 50% off and 85% right in sign). No transition metal's rate was checked, nor the slowing at low pressure. These rates aren't in the simulation.", "RuCl4": {"fastest_at_400_°C": "RuCl4 → RuCl3 + Cl", "doubts": ["Some of these results are doubtful; see the notes after them."], "log10 of a ceiling on the calculated channels' forward rate per second at 200, 300 and 400 °C": {"ωB97M-V": [-10.2, -6.2, -3.5], "PBE0-D3(BJ)": [-10.6, -6.5, -3.8], "r²SCAN-D4": [-12.3, -7.9, -4.9], "ωB97M(2)": [-12.5, -8.1, -5.0], "CCSD(T)": [-9.8, -5.9, -3.2]}, "notes_on_the_results": {"doubts": ["The fastest channel, RuCl4 → RuCl3 + Cl, needs a change of spin, so its real rate may be lower by many powers of ten."]}}, "Si2H6": {"fastest_at_400_°C": "Si2H6 → SiH4 + SiH2", "doubts": ["Some of these results are doubtful; see the notes after them."], "log10 of the calculated channels' forward rate per second at 200, 300 and 400 °C": {"ωB97M-V": [-7.6, -3.8, -1.2], "PBE0-D3(BJ)": [-9.8, -5.4, -2.5], "r²SCAN-D4": [-9.9, -5.5, -2.6], "ωB97M(2)": [-8.0, -4.1, -1.5], "CCSD(T)": [-8.0, -4.1, -1.5]}, "notes_on_the_results": {"doubts": ["This molecule is one of the check's. At 327 °C and high pressure, ωB97M-V's rate for single molecules is 25 times too fast."]}}}}, "simulated_growth": {"about": "Simulated every 25 °C. Growth is the metal's atoms a nm² in the last cycle, and counts from 0.15. It's unlimited, as in chemical vapour deposition, if it's over 30 or if a dose of the precursor by itself still deposits over a quarter as much after 200 to 1,900 s of it, on the shared steps, which lack any traps or routes that this cycle's add. That deposit may then still be changing, by tenfold or more. What one reactant deposits otherwise is named at about that share, and etching is a net loss of the metal. Such rates assume an endless supply of gas. Self-limited growth needn't be saturated, since the cycle may clear the residues that stop a reactant by itself. A window is where growth is self-limited, the metal's share of the deposit is within 9 at.% of the film's, the precursor doesn't go on depositing with its residues, and no foreign solid is named. One is named only if it's favoured at the end of every dose (in unlimited growth, of the precursor's), among the elements and the incomplete set of compounds, nearly all binary, that were calculated. The face also has to hold over one atom a nm² of each of its foreign elements, even if only in whole ligands, so a solid may be favoured within a window too. Of several, the one that gains most for each of its atoms is named, though another may be more stable. All four functionals put every checked deposition from a halide, a carbonyl or RuO4 too far uphill, by about half of its enthalpy's mean size, so a lack of growth, or etching, may be false even where they agree.", "doubt": "RuCl3 (which is assumed to be as volatile as RuI3) leaves as fast as its vapour pressure in the model allows at 400 to 575 °C in rev-vdW-DF2; 350 to 600 °C in r²SCAN+rVV10; 425 to 625 °C in optB88-vdW. That rate is an upper bound, and the pressure can be several powers of ten off, so any etching, onset or end of growth there is unsure. Each functional takes free RuCl4 at its own lowest spin, with 0 unpaired electrons in rev-vdW-DF2, but 4 in r²SCAN+rVV10. On the face they all began from rev-vdW-DF2's spin, so one that favours another may bind it too weakly, by up to several tenths of an eV. Whether rev-vdW-DF2 has a window rests on which adsorbates are assumed to crowd each other.", "rev-vdW-DF2": {"°C": [100, 150, 200, 250, 300, 350, 400], "Ru in a cycle": [4.5, 7.4, 7.7, 11, 11, 15, 46], "Ru from the precursor alone": [0, 0, 0.057, 0.77, 2.0, 5.7, 37]}, "r²SCAN+rVV10": {"outcomes": {"50 to 75 °C": "no growth of Ru, with solid Ru2Si3 favoured", "100 to 175 °C": "self-limited growth, with solid Ru2Si3 favoured", "200 to 275 °C": "self-limited growth, with solid RuSi favoured", "300 to 400 °C": "self-limited growth", "425 to 650 °C": "unlimited growth"}, "°C": [100, 150, 200, 250, 300, 350, 400], "Ru in a cycle": [4.2, 4.3, 7.9, 7.8, 9.2, 12, 12], "Ru from the precursor alone": [0, 0, 0, 0.027, 0.44, 1.6, 2.3], "earlier_cycles_that_did_grow_where_the_last_doesn't,_if_ten_or_more": {"75 °C": 13}, "at_75_°C_where_the_cycles_give_no_growth": {"left_on_each_nm2": {"Si*": 9.2, "SiCl*": 4.6, "RuCl4*": 4.1, "H*": 4.0}, "most_limiting_step": "None was confirmed. Making SiCl* + 3 H* → SiH3Cl(g) ten times faster both ways raises the growth a few cycles later from 0.026 to 0.36, the most of 8 tried that pile up no residue, but that gain fades. Over the last 20 of 200 more cycles the mean growth is 0.033 with that haste, and 0.035 without. No other step was followed so long."}}, "optB88-vdW": {"outcomes": {"50 to 150 °C": "self-limited growth, with solid Ru2Si3 favoured", "175 °C": "self-limited growth, with solid RuSi favoured", "200 to 325 °C": "self-limited growth", "350 to 650 °C": "unlimited growth"}, "°C": [100, 150, 200, 250, 300, 350, 400], "Ru in a cycle": [7.1, 7.2, 8.3, 10, 10, 13, 32], "Ru from the precursor alone": [0, 0, 0.038, 0.6, 1.8, 3.7, 22]}, "RPBE": {"outcomes": {"50 to 450 °C": "self-limited growth", "475 to 650 °C": "unlimited growth"}, "°C": [100, 150, 200, 250, 300, 350, 400], "Ru in a cycle": [5.7, 6.5, 8.1, 8.8, 9.1, 9.7, 10], "Ru from the precursor alone": [0, 0, 0, 0, 0, 0, 0.062]}, "rev-vdW-DF2, if every adsorbate crowds every other": {"50 to 225 °C": "no growth of Ru, with solid Ru2Si3 favoured", "250 to 425 °C": "unlimited growth, with solid Ru2Si3 favoured", "450 to 650 °C": "unlimited growth"}, "rev-vdW-DF2, if a metal atom can join or leave the film with one halogen, as at a kink": {"50 to 100 °C": "self-limited growth, with solid Ru2Si3 favoured", "125 to 150 °C": "self-limited growth, with solid RuSi favoured", "175 to 275 °C": "self-limited growth", "300 to 650 °C": "unlimited growth"}}, "one_simulated_cycle": {"about": "Cycle 3 of rev-vdW-DF2's simulation at 275 °C, on each nm². Only the largest amounts are given.", "doses": [{"dose": "RuCl4", "gases_given_off_less_taken_up": {"RuCl4(g)": -11, "SiCl2(g)": 10, "SiCl4(g)": 1.8, "Cl2(g)": 0.11, "[RuCl4]2(g)": -0.012}, "left_after_its_purge": {"Cl*": 6.3, "SiCl3*": 3.4, "RuCl4*": 0.79}}, {"dose": "Si2H6", "gases_given_off_less_taken_up": {"H2(g)": 26, "Si2H6(g)": -10, "SiCl2(g)": 4.1, "SiHCl3(g)": 1.1, "SiH4(g)": 1.0, "SiH2Cl2(g)": 1.0, "SiH3Cl(g)": 0.66}, "left_after_its_purge": {"Si*": 16, "Cl*": 5.6}}]}, "simulated_window_up_to_400_°C": {"rev-vdW-DF2": "225 to 325 °C", "r²SCAN+rVV10": "300 to 400 °C", "optB88-vdW": "200 to 325 °C", "RPBE": "50 to 400 °C", "agreement": "All have one, and share 300 to 325 °C.", "rev-vdW-DF2, if every adsorbate crowds every other": "none", "rev-vdW-DF2, if a metal atom can join or leave the film with one halogen, as at a kink": "175 to 275 °C", "solids_within_a_cycle": "At 275 °C rev-vdW-DF2 favours solid Ru2Si3 after Si2H6, by 1.09 eV an atom. The model keeps such atoms on top, for another dose to remove, so a real film may be less pure, or that solid.", "self-limited growth, without the window's other conditions": {"rev-vdW-DF2": "50 to 325 °C", "r²SCAN+rVV10": "100 to 400 °C", "optB88-vdW": "50 to 325 °C", "RPBE": "50 to 400 °C"}}}